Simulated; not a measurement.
{"formula": "Ra2GdAg5S6", "space_group": "C2/m", "property": "electric field gradients and quadrupole couplings", "method": {"name": "r²SCAN", "program": "dft", "known_error": "In our tests on 74 crystals, none a known magnet or with a U, 83 quadrupole couplings lay typically 10% from the measured ones, but small ones can be far off, and in four salts with nearly degenerate d orbitals Fe's Mössbauer splittings were mostly 1.6 to 3 times too large."}, "notes": ["The gradients are for atoms at rest. Vzz is the tensor's principal value of largest size. A coupling is the size of eQVzz/h, for the isotope's tabulated quadrupole moment Q (Stone, IAEA, INDC(NDS)-0833, 2021). A site's number counts its element's sites in the structure's order.", "Spin–orbit coupling is left out, which can move the gradients at and beside Gd. In our tests it moved some heavy elements' by next to nothing, and Bi's in Bi₂Se₃ by over half.", "The gradient at Gd is less sure than the known error says: in our tests on three metals, Gd's was 0.4 to 1.6 times the measured one.", "We haven't compared a gradient at Ra with measurement, so the known error doesn't cover it.", "The gradients are those of the magnetic state, whose order, uneven filling of the orbitals or slight distortion can give a site a gradient or an asymmetry that the structure's symmetry forbids. Where it makes a site's atoms differ, the largest is given. An NQR line leaves out the hyperfine field of that order, which would split it.", "The remaining notes are on the crystal's structure and ground state.", "Nearly all the compounds of Ra from which the hull is built are copies of like elements' compounds, so a missing competing phase is likelier than usual.", "The gap in r²SCAN is typically 20 to 30% too narrow, by our tests.", "r²SCAN can choose the wrong magnetic order, or give one to a crystal that really has none."], "caution": "Some of these results are doubtful; see the notes after them.", "structure": {"cell": {"a": 14.159, "b": 4.266, "c": 11.206, "beta": 94.17}, "sites": [["Ag", "2a", 0, 0, 0], ["Ag", "4i", 0.0219, 0, 0.2528], ["Ag", "4i", 0.3614, 0, 0.0412], ["Ra", "4i", 0.2514, 0, 0.7091], ["Gd", "2d", 0, 0.5, 0.5], ["S", "4i", 0.1244, 0, 0.4524], ["S", "4i", 0.1582, 0, 0.0927], ["S", "4i", 0.4193, 0, 0.2641]], "relaxed_in": "r²SCAN", "starting_structure": "a guess, made by putting other elements into another crystal's structure, with its cell estimated from like compounds, by learned potentials and a fit to DFT's volumes"}, "values": {"sites": {"Ag1": {"Vzz_1e21_V_per_m2": -15.1, "asymmetry": 0.22}, "Ag2": {"Vzz_1e21_V_per_m2": 1.27, "asymmetry": 0.9}, "Ag3": {"Vzz_1e21_V_per_m2": 10.9, "asymmetry": 0.1}, "Ra": {"Vzz_1e21_V_per_m2": -5.44, "asymmetry": 0.86}, "Gd": {"Vzz_1e21_V_per_m2": 6.13, "asymmetry": 0.48, "isotope": "155Gd", "quadrupole_coupling_size_MHz": 188, "highest_NQR_line_MHz": 97.6}, "S1": {"Vzz_1e21_V_per_m2": 2.94, "asymmetry": 0.7, "Vzz_axis": "towards a neighbouring Ag", "isotope": "33S", "quadrupole_coupling_size_MHz": 4.93, "highest_NQR_line_MHz": 2.66}, "S2": {"Vzz_1e21_V_per_m2": 4.4, "asymmetry": 0.15, "Vzz_axis": "at 14° to its shortest bond (to Ag)", "isotope": "33S", "quadrupole_coupling_size_MHz": 7.38, "highest_NQR_line_MHz": 3.7}, "S3": {"Vzz_1e21_V_per_m2": -1.67, "asymmetry": 0.1, "Vzz_axis": "at 86° to its shortest bond (to Ag)", "isotope": "33S", "quadrupole_coupling_size_MHz": 2.79, "highest_NQR_line_MHz": 1.4}}}, "ground_state": {"method": "r²SCAN", "program": "dft", "energy_above_hull_meV_per_atom": 0, "magnetic_order": "antiferromagnetic"}, "notes_on_the_results": {"notes": ["By Löwdin's projections, S1's p orbital along the axis of Vzz holds 1.60 electrons, and the two across it 1.62 each on average; S2's p orbital along the axis of Vzz holds 1.58 electrons, and the two across it 1.67 each on average; S3's p orbital along the axis of Vzz holds 1.66 electrons, and the two across it 1.62 each on average. These counts move charge from anions to cations, so they compare only between sites with like neighbours, and to about 0.03 electron. In our tests an imbalance of under 0.2 electron followed the gradient poorly.", "Where the asymmetry is near 1, Vzz's sign and axis say little."]}, "run_times": {"this_property": ["r²SCAN single point with electric field gradients (28 atoms, 72 k-points, spin-polarised): 4.0 min on 16 vCPUs (Intel Xeon).", "r²SCAN single point (28 atoms, 72 k-points, spin-polarised): 6.2 min on 16 vCPUs (Intel Xeon).", "Together these used 2.7 vCPU-hours."]}}